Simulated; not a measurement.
{"material": "amorphous Si₀.₈Sr₀.₂O₁.₈ on SiGe", "family": "amorphous insulators on silicon, germanium and other cubic channels", "design": {"channel": "SiGe", "host": "Si", "guest": "Sr", "share": 0.2, "nitrogen": 0}, "what": "one cell of amorphous Si₀.₈Sr₀.₂O₁.₈", "formula": "Sr8O72Si32", "method": "Quenched from the melt with the learned potential PET-MAD, which also gave the vibrations, and relaxed with its cell in r²SCAN (our DFT code). The gap with vibrations is from one snapshot, so its difference from the gap at rest is noisy. A gap is at Γ. It passes over one filled level for every 20 anions, and up to as many empty ones that are spread over fewer than ten atoms. The optical permittivity is from r²SCAN in VASP.", "check_against_measurements": {"summary": "This method failed its check, against internal photoemission from one group on 12 channels and photoemission from seven groups on silicon. Between channels, a change in the insulator's conduction edge over the channel's valence edge was 0.68 eV off (root mean square), where 0.5 was allowed and predicting no change gives 0.70. A change of insulator was 0.69 eV off for electrons, against 0.64, and 0.87 for holes, against 0.92. Without silica, both were about twice as far off as predicting no change. Against internal photoemission, the conduction edges of insulators other than silica lay 0.5 eV too low on silicon, on average, and 0.5 eV too high on germanium. Barriers for holes were 0.7 eV too high on average, and Al₂O₃'s and HfO₂'s on silicon 0.9 to 2.3 eV too high. Nine of the alloy channels weren't compared, SiGe among them. The channel's gap, which the barrier for electrons subtracts, is unchecked, as are the density, the permittivity and the bonds.", "properties": {}}, "caveats": ["By our own rule, a cell is partly crystallised if its cations' strongest Bragg peak is over half a perfect crystal's. Glassy ones have 0.15 to 0.4 of it, and some lie between.", "The hybrid's gaps of these glasses can miss those of real films by about 2 eV either way. Silica's is 9.9 eV against a measured 8.9 (Afanas'ev and Stesmans, 2000)."], "quench_ps": 13.8, "partly_crystallised": false, "density_g_cm3": 2.631, "optical_permittivity_zz": 2.279, "gap_ev": {"r2scan": 4.471, "hse06": 5.545, "dielectric_dependent_pbe0": 8.149, "dielectric_dependent_pbe0_with_vibrations": 8.033}, "cations": {"Si": {"anions_around": 4.0, "median_bond_angstrom": 1.625}, "Sr": {"anions_around": 6.0, "median_bond_angstrom": 2.595}}, "largest_force_left_ev_angstrom": 0.029, "structure_from_learned_potential": {"lattice_angstrom": [[12.037, 0.0, 0.0], [0.0, 12.037, 0.0], [0.0, 0.0, 12.037]], "sites_fractional": [["O", 0.3159, 0.4906, 0.8536], ["O", 0.7022, 0.4694, 0.3681], ["O", 0.1588, 0.1891, 0.8378], ["Si", 0.3159, 0.316, 0.1204], ["Si", 0.381, 0.7584, 0.9222], ["O", 0.0874, 0.3801, 0.9186], ["O", 0.7552, 0.112, 0.1181], ["Si", 0.4573, 0.4447, 0.0902], ["Si", 0.6331, 0.605, 0.1639], ["O", 0.0209, 0.0683, 0.5059], ["Si", 0.1367, 0.2615, 0.9476], ["O", 0.4534, 0.309, 0.1149], ["O", 0.0056, 0.5508, 0.0178], ["Si", 0.8034, 0.3787, 0.3624], ["Si", 0.5931, 0.1411, 0.6176], ["Si", 0.7961, 0.2886, 0.6012], ["Sr", 0.4554, 0.6806, 0.6345], ["O", 0.3136, 0.7671, 0.4877], ["Si", 0.2922, 0.2477, 0.3626], ["O", 0.8068, 0.4069, 0.6648], ["O", 0.401, 0.1687, 0.3711], ["O", 0.5054, 0.4871, 0.7427], ["Sr", 0.3929, 0.3564, 0.6164], ["Si", 0.1955, 0.7386, 0.097], ["O", 0.9089, 0.2161, 0.6206], ["O", 0.5444, 0.0572, 0.0179], ["O", 0.2084, 0.4022, 0.684], ["Si", 0.8033, 0.7117, 0.579], ["O", 0.6447, 0.657, 0.2883], ["O", 0.3039, 0.3581, 0.432], ["O", 0.9408, 0.6658, 0.1955], ["O", 0.0171, 0.0617, 0.7254], ["O", 0.9973, 0.518, 0.6165], ["O", 0.5643, 0.0377, 0.297], ["O", 0.4582, 0.6603, 0.8706], ["Sr", 0.3252, 0.5966, 0.3498], ["Si", 0.6607, 0.0525, 0.3906], ["O", 0.8027, 0.8958, 0.1711], ["O", 0.8393, 0.0036, 0.6095], ["O", 0.6916, 0.2289, 0.6612], ["O", 0.9469, 0.1531, 0.2137], ["Si", 0.1543, 0.0876, 0.5032], ["O", 0.7253, 0.8132, 0.6316], ["O", 0.6285, 0.0135, 0.6552], ["O", 0.7014, 0.5734, 0.8871], ["O", 0.7444, 0.9916, 0.964], ["Sr", 0.0964, 0.3864, 0.5109], ["Si", 0.2588, 0.9909, 0.1361], ["O", 0.9104, 0.755, 0.5154], ["O", 0.851, 0.7041, 0.9953], ["Sr", 0.6739, 0.388, 0.8376], ["O", 0.1853, 0.1506, 0.6204], ["O", 0.5169, 0.5749, 0.4577], ["O", 0.2857, 0.7077, 0.999], ["O", 0.6324, 0.6993, 0.0665], ["Si", 0.8139, 0.1705, 0.231], ["Si", 0.1454, 0.1006, 0.7411], ["O", 0.1499, 0.5511, 0.4159], ["Si", 0.9632, 0.6749, 0.0653], ["O", 0.6782, 0.2147, 0.9302], ["O", 0.3228, 0.0288, 0.0232], ["Si", 0.2267, 0.5158, 0.751], ["O", 0.696, 0.9381, 0.4564], ["O", 0.2311, 0.8623, 0.1388], ["O", 0.9495, 0.0114, 0.0507], ["O", 0.3221, 0.4543, 0.1174], ["O", 0.721, 0.6566, 0.4841], ["O", 0.9276, 0.4202, 0.3634], ["O", 0.2034, 0.6528, 0.1956], ["O", 0.0716, 0.7529, 0.04], ["Si", 0.0244, 0.1044, 0.113], ["Si", 0.445, 0.5255, 0.8545], ["Si", 0.6387, 0.5822, 0.4069], ["Si", 0.7353, 0.6309, 0.9974], ["O", 0.7742, 0.0942, 0.3334], ["O", 0.7389, 0.54, 0.1089], ["Si", 0.8924, 0.5125, 0.6934], ["Sr", 0.0593, 0.515, 0.2452], ["O", 0.7789, 0.3004, 0.4709], ["Si", 0.4331, 0.0447, 0.3299], ["O", 0.2139, 0.968, 0.4936], ["Si", 0.4403, 0.9896, 0.9676], ["O", 0.2596, 0.2708, 0.2321], ["O", 0.3809, 0.918, 0.632], ["O", 0.9178, 0.4871, 0.825], ["Si", 0.8205, 0.9793, 0.0755], ["Sr", 0.1099, 0.6802, 0.5543], ["O", 0.4209, 0.9532, 0.4266], ["Si", 0.7219, 0.9405, 0.5919], ["O", 0.276, 0.6087, 0.6681], ["O", 0.2179, 0.9911, 0.763], ["O", 0.1435, 0.059, 0.1544], ["O", 0.3303, 0.8145, 0.8096], ["O", 0.3477, 0.0167, 0.2326], ["O", 0.8184, 0.6245, 0.6796], ["O", 0.5211, 0.527, 0.1744], ["Si", 0.3296, 0.8965, 0.5067], ["O", 0.0459, 0.2048, 0.0279], ["O", 0.4511, 0.8555, 0.9855], ["O", 0.7796, 0.297, 0.2529], ["Si", 0.6697, 0.1036, 0.9933], ["Si", 0.0324, 0.4998, 0.8953], ["Si", 0.3405, 0.9385, 0.7585], ["O", 0.1839, 0.1752, 0.4067], ["O", 0.4991, 0.4642, 0.9646], ["O", 0.4772, 0.1865, 0.6526], ["Sr", 0.8281, 0.774, 0.3187], ["O", 0.1188, 0.5686, 0.8191], ["O", 0.6134, 0.1375, 0.482], ["O", 0.2537, 0.2686, 0.0135], ["O", 0.4267, 0.0092, 0.8339], ["Si", 0.9429, 0.0853, 0.6155]]}, "structure_after_r2scan": {"lattice_angstrom": [[11.795, 0.041, 0.041], [0.041, 12.226, -0.247], [0.041, -0.247, 12.046]], "sites_fractional": [["O", 0.3136, 0.486, 0.8489], ["O", 0.6995, 0.4718, 0.3694], ["O", 0.1839, 0.2013, 0.8339], ["Si", 0.3184, 0.3159, 0.1298], ["Si", 0.3814, 0.7614, 0.9117], ["O", 0.0739, 0.3744, 0.9257], ["O", 0.7528, 0.1086, 0.1207], ["Si", 0.4536, 0.4491, 0.0946], ["Si", 0.6327, 0.6058, 0.1661], ["O", 0.0225, 0.0726, 0.5108], ["Si", 0.1358, 0.2607, 0.9467], ["O", 0.4573, 0.3149, 0.1084], ["O", 0.9965, 0.5505, 0.0229], ["Si", 0.8004, 0.3798, 0.3625], ["Si", 0.5915, 0.1404, 0.6194], ["Si", 0.7892, 0.2951, 0.6008], ["Sr", 0.4459, 0.6743, 0.6318], ["O", 0.3075, 0.7635, 0.4886], ["Si", 0.2995, 0.2358, 0.3708], ["O", 0.7983, 0.4141, 0.6643], ["O", 0.4061, 0.1522, 0.3798], ["O", 0.5095, 0.4734, 0.7465], ["Sr", 0.3824, 0.3407, 0.6359], ["Si", 0.1917, 0.7446, 0.091], ["O", 0.9019, 0.2213, 0.6222], ["O", 0.5445, 0.0589, 0.0179], ["O", 0.1932, 0.4006, 0.6852], ["Si", 0.8047, 0.7143, 0.5835], ["O", 0.6522, 0.658, 0.2906], ["O", 0.3074, 0.3416, 0.4485], ["O", 0.9355, 0.6735, 0.1978], ["O", 0.0249, 0.0838, 0.7306], ["O", 0.9941, 0.5194, 0.6167], ["O", 0.5742, 0.027, 0.2995], ["O", 0.454, 0.6576, 0.8603], ["Sr", 0.3281, 0.6049, 0.3377], ["Si", 0.6712, 0.0511, 0.3922], ["O", 0.7932, 0.8941, 0.1716], ["O", 0.8492, 0.0052, 0.6224], ["O", 0.6826, 0.2382, 0.6616], ["O", 0.9494, 0.1646, 0.2044], ["Si", 0.1584, 0.0861, 0.5017], ["O", 0.7298, 0.8205, 0.6344], ["O", 0.6338, 0.0188, 0.6572], ["O", 0.6918, 0.574, 0.884], ["O", 0.7464, 0.9876, 0.9639], ["Sr", 0.0974, 0.3904, 0.5021], ["Si", 0.2606, 0.9918, 0.1311], ["O", 0.914, 0.753, 0.5183], ["O", 0.8434, 0.7039, 0.996], ["Sr", 0.6787, 0.3837, 0.8462], ["O", 0.1994, 0.1505, 0.617], ["O", 0.5121, 0.5847, 0.4518], ["O", 0.2814, 0.7187, 0.9877], ["O", 0.6237, 0.6969, 0.0715], ["Si", 0.8141, 0.1727, 0.2304], ["Si", 0.1591, 0.1098, 0.7391], ["O", 0.1547, 0.5496, 0.4081], ["Si", 0.9563, 0.6771, 0.0671], ["O", 0.6857, 0.2092, 0.9323], ["O", 0.3209, 0.0223, 0.0147], ["Si", 0.2176, 0.5129, 0.7526], ["O", 0.7126, 0.9421, 0.4584], ["O", 0.2239, 0.8675, 0.1372], ["O", 0.9505, 0.0015, 0.0594], ["O", 0.3179, 0.453, 0.1353], ["O", 0.7193, 0.6586, 0.4903], ["O", 0.9276, 0.4191, 0.3586], ["O", 0.2033, 0.6601, 0.186], ["O", 0.0643, 0.753, 0.0374], ["Si", 0.0257, 0.1029, 0.1063], ["Si", 0.4445, 0.5234, 0.8533], ["Si", 0.6388, 0.5869, 0.4071], ["Si", 0.7271, 0.6311, 0.9955], ["O", 0.7837, 0.0971, 0.3334], ["O", 0.7357, 0.5393, 0.1015], ["Si", 0.8872, 0.5166, 0.6951], ["Sr", 0.0552, 0.5219, 0.2408], ["O", 0.7762, 0.3062, 0.4706], ["Si", 0.4389, 0.0323, 0.327], ["O", 0.2146, 0.9656, 0.4896], ["Si", 0.4445, 0.9872, 0.9621], ["O", 0.2768, 0.2635, 0.2409], ["O", 0.3873, 0.9183, 0.6233], ["O", 0.9108, 0.486, 0.8255], ["Si", 0.8173, 0.9741, 0.0785], ["Sr", 0.109, 0.6773, 0.5528], ["O", 0.4203, 0.9348, 0.4117], ["Si", 0.7308, 0.9447, 0.596], ["O", 0.2658, 0.6042, 0.6725], ["O", 0.2244, 0.9966, 0.7597], ["O", 0.1478, 0.0667, 0.1523], ["O", 0.3365, 0.8171, 0.7981], ["O", 0.3585, 0.0146, 0.2216], ["O", 0.8178, 0.6315, 0.6843], ["O", 0.5188, 0.5302, 0.1814], ["Si", 0.3298, 0.8914, 0.5009], ["O", 0.0442, 0.1851, 0.0066], ["O", 0.4575, 0.8551, 0.9755], ["O", 0.7711, 0.2956, 0.2546], ["Si", 0.6732, 0.1014, 0.9938], ["Si", 0.0246, 0.495, 0.9009], ["Si", 0.3479, 0.9398, 0.7511], ["O", 0.185, 0.1656, 0.402], ["O", 0.4912, 0.4741, 0.9702], ["O", 0.4688, 0.1726, 0.655], ["Sr", 0.8279, 0.7863, 0.3248], ["O", 0.1135, 0.5637, 0.831], ["O", 0.619, 0.1348, 0.4849], ["O", 0.244, 0.2745, 0.0273], ["O", 0.4373, 0.0059, 0.8291], ["Si", 0.9457, 0.0952, 0.6223]]}, "run_times": ["r²SCAN and HSE06 on the channel's crystal in our DFT code (8 atoms): 40 s on 16 vCPUs (AMD EPYC).", "melt, quench and vibrations of the glass with PET-MAD, 6 runs (112 atoms): 2,653 to 2,902 s each on 4 vCPUs (AMD EPYC).", "r²SCAN relaxation of the glass in our DFT code, 6 runs (112 atoms): 242 to 534 s each on 16 vCPUs (AMD EPYC, Intel Xeon).", "levels of the glass in our DFT code, once with HSE06 and twice with dielectric-dependent PBE0, 6 runs (112 atoms): 227 to 497 s each on 16 vCPUs (AMD EPYC, Intel Xeon).", "melt and quench of the insulator on the channel with PET-MAD, 10 runs (230 atoms): 450 to 1,558 s each on 16 vCPUs (AMD EPYC, Intel Xeon).", "r²SCAN relaxation of the stack in our DFT code, 10 runs (230 atoms): 196 to 459 s each on 16 vCPUs (AMD EPYC, Intel Xeon)."]}